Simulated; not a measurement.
{"fragment": "O3", "formula": "O3", "face": "Rh(211)", "about": "Part of a network of reactions for the thermal atomic layer deposition of Rh on itself. The slab was cut from the crystal at rev-vdW-DF2's lattice (a = 3.811 Å), and is 8.4 Å thick, with its lowest 50% of atoms held. It has (111) terraces three atoms wide, between (100) steps. In rev-vdW-DF2's tests of this slab with Cl, CO and an adatom, a finer k-mesh than the energies' moved an energy of adsorption by up to 0.02 eV (1.3%), a wider cell (where the site was the same) by 0.006 eV (0.4%), and more held layers by 0.03 eV (1.7%), where the percentages are of those energies' mean size. The clean slab has no moment in rev-vdW-DF2, but r²SCAN+rVV10 has a magnetic state that is 2 meV an atom lower, which isn't used.", "method": "Plane-wave PAW DFT. rev-vdW-DF2 made the structures and vibrations, from starts that learned potentials proposed, and r²SCAN+rVV10, optB88-vdW and RPBE are single points on those structures. optB88-vdW is close kin to rev-vdW-DF2, so their agreement shows little, and RPBE has no dispersion, so it binds large fragments too weakly. A star marks what is adsorbed. Each fragment is alone in its cell on a clean face, where a film that grows is crowded and rough. Energies are electronic, with no zero-point energy unless they say so. The slab is Rh72, with its lowest 36 atoms held, in a cell of 1.07 nm² by 25 Å, with a dipole correction. Its k-mesh is 2×2 shifted for structures and 3×3 for energies, which are extrapolated from a Gaussian smearing of 0.2 eV. Each energy had a search for lower electronic states. rev-vdW-DF2's also tested for a magnet, and the other methods have spin only where it found one. Free molecules and solids were relaxed in rev-vdW-DF2 too, in cells and meshes of their own, and each method has one cutoff for them and the slab. Atoms count as bonded within 1.22 times the sum of their covalent radii plus 0.1 Å, and hollows of different stacking aren't told apart. Wavenumbers are with the slab held still, so by the reduced mass the stretch of a bond to one of its atoms is too low, by up to about half where that atom is much the lighter.", "search": "The learned potential PET-MAD relaxed 112 starts, which were made by bringing the free molecule down onto the face, and as that could put its centre on the slab, 48 more that were docked. It then tried 64 changes to the lowest. Another learned potential relaxed 144 more starts. DFT relaxed 5 of the proposed structures.", "known_errors": ["Against 9 binding energies of H, O and small molecules on Ru, Rh and Ir, derived from measurements, the mean absolute error was 0.33 eV (29% of the mean size) in rev-vdW-DF2, 0.49 (43%) in r²SCAN+rVV10, 0.33 (29%) in optB88-vdW and 0.29 (25%) in RPBE. In rev-vdW-DF2, all of them were too strong. RPBE's error is mostly that of NH₃ and two alkanes, which it binds too weakly or not at all. In rev-vdW-DF2, 7 differences between them of over 0.2 eV (0.61 on average) were 25% off, and 100% had the right sign. So rev-vdW-DF2 missed our pass mark (0.2 eV and 25%, with differences under 50% off and 85% right in sign). Trends between faces are barely tested. No measured case had a halogen, a precursor or a large ligand, or was on Mo or a compound.", "A random 75 early fragments were searched again, about three times as hard and from another seed. In rev-vdW-DF2 that found a state over 0.1 eV lower (3% of a mean formation energy) in 6 of them, by at most 0.8 eV. The larger ones among them had had about 50 to 65 starts on PET-MAD, where later ones have 112."], "first_starts_that_became_something_else_on_PET-MAD": {"O2* + O*": 76, "3 O*": 21}, "adsorption_energy_eV": {"reaction": "O3(g) → O3*", "rev-vdW-DF2": -3.05, "r²SCAN+rVV10": -3.37, "optB88-vdW": -3.12, "RPBE": -2.37, "range": "1.00 eV, 34% of their mean size (0.32 eV without RPBE)", "signs": "agree"}, "formation_energy_eV": {"reaction": "3 H2O(g) → O3* + 3 H2(g)", "rev-vdW-DF2": 5.54, "r²SCAN+rVV10": 5.89, "optB88-vdW": 5.39, "RPBE": 6.19, "range": "0.80 eV, 14% of their mean size (0.50 eV without RPBE)", "signs": "agree"}, "desorption": {"about": "Whole, by detailed balance with an ideal gas, assuming that every collision sticks with no barrier, on 15 sites a nm². It may react sooner. The adsorbate's atoms vibrate harmonically on a rigid slab, with imaginary modes and those under 50 cm⁻¹ raised to that, which understates the entropy of what is loosely bound.", "°C": [200, 300, 400], "rev-vdW-DF2_zero_point_change_on_adsorbing_eV": -0.01, "free_energy_of_adsorption_at_10_Pa_eV": {"rev-vdW-DF2": [-1.9, -1.67, -1.44], "r²SCAN+rVV10": [-2.23, -2.0, -1.77], "optB88-vdW": [-1.98, -1.75, -1.52], "RPBE": [-1.23, -1.0, -0.77]}, "log10_rate_constant_per_s": {"rev-vdW-DF2": [-16.2, -10.7, -6.8], "r²SCAN+rVV10": [-19.6, -13.5, -9.2], "optB88-vdW": [-17.0, -11.3, -7.4], "RPBE": [-9.0, -4.7, -1.8], "range": [10.6, 8.8, 7.4], "range_without_RPBE": [3.4, 2.8, 2.4]}}, "in_rev-vdW-DF2": {"bonded": "O to 1 Rh (×2)", "bonds_to_the_slab_Å": {"O1–Rh(s)": [1.93], "O3–Rh(s)": [1.93]}, "own_bonds_Å": {"O1–O2": 1.4, "O2–O3": 1.41}, "bader_charge_e": -0.7, "bader_charges_e": {"O1": -0.36, "O2": 0.04, "O3": -0.37}, "work_function_eV": {"clean": 5.15, "with_it": 5.62}, "d_band_centre_of_the_bonded_atoms_when_clean_eV": -1.6, "largest_move_of_a_slab_atom_Å": 0.08, "wavenumbers_cm-1": "36 42 119 152 307 391 463 557 781", "structure_Å": "O1 0.00 0.00 1.90; O2 1.29 -0.26 2.36; O3 1.85 -1.47 1.88; Rh(s) -0.52 -0.32 0.06; Rh(s) 1.61 -2.06 0.06"}, "doubts": ["Some of these results are doubtful; see the notes after them."], "notes_on_the_results": {"doubts": ["In DFT 3 of its 5 starts didn't stay whole, and the lowest of those became O2* + O*, so this minimum may be a high and short-lived one, whose energy is no guide to how strongly the face binds it."]}, "run_times": ["a search for a fragment's poses with the learned potential PET-MAD (75 atoms): 1,243 s on 16 vCPUs (Intel Xeon).", "relaxations with a learned potential, and not DFT (75 atoms): 28 s on one shared H100.", "rev-vdW-DF2 relaxation of a slab, 6 runs (72 to 75 atoms): 34 to 435 s each on 16 vCPUs (AMD EPYC, Intel Xeon).", "rev-vdW-DF2 single point on a slab, with a search for lower electronic states, 3 runs (72 to 75 atoms): 25 to 541 s each on 16 vCPUs (AMD EPYC, Intel Xeon).", "r²SCAN+rVV10 single point on a slab, with a search for lower electronic states, 2 runs (72 to 75 atoms): 122 to 143 s each on 16 vCPUs (AMD EPYC).", "optB88-vdW single point on a slab, with a search for lower electronic states, 2 runs (72 to 75 atoms): 38 to 130 s each on 16 vCPUs (AMD EPYC).", "RPBE single point on a slab, with a search for lower electronic states, 2 runs (72 to 75 atoms): 29 to 57 s each on 16 vCPUs (AMD EPYC, Intel Xeon).", "rev-vdW-DF2 force constants of an adsorbate by finite differences in the DFT code (75 atoms): 2,122 s on 16 vCPUs (Intel Xeon)."]}